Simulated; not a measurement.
{"series": "decomposition of an adsorbed fragment, as the top layers change (reaction: SiHCl₂* → SiCl₂* + H*; crystal: Si; face: (001)-2×1; cover of the other sites: none; site: the two atoms of one dimer; other atom's group: H)", "what_changes": "the top layers", "about": "These values are gathered from the members' own records, and the series may have further members that aren't given here. A pair of members is compared in the methods that have both. The methods disagree on it if two put it in opposite orders, each by more than any stated margin, and it's otherwise too close to tell if one is within that margin. Signs are counted likewise. A percentage is null where the mean size is within the margin. Agreement between methods doesn't show that they're right.", "quantities": [{"quantity": "the barrier from the lowest earlier minimum on the surface to the saddle, in eV"}, {"quantity": "the largest rise on the whole way from the reactants to the products, any desorption included, in eV"}, {"quantity": "the reaction energy, in eV", "methods_and_checks": ["Plane-wave PAW DFT on slabs in the DFT code, with no zero-point terms. A learned potential proposed the structures, r²SCAN+rVV10 converged them, and any other method is a single point on those. This sort of step missed our check against measurements. Against a barrier that we estimated from the measured lifetime of SiH₃ on Si(001) and an assumed prefactor, with zero-point terms added and the lowest of our mechanisms, r²SCAN+rVV10 was 0.34 eV too low (36% of its size). On the same structures the error was 0.34 eV (37%) in HSE06-D3(BJ), 0.53 eV (56%) in rev-vdW-DF2, 0.40 eV (43%) in RPBE. RPBE has no dispersion term, so can put a state that dispersion binds, as it does a large adsorbed molecule, far too high. The methods' agreement is therefore also counted without it."], "members": [{"member": "the crystal's own, at the two atoms of one dimer (Si–SiHCl₂ and Si–H)", "note": "Its own record lists a doubt.", "r²SCAN+rVV10": -0.89, "HSE06-D3(BJ)": -0.82, "rev-vdW-DF2": -0.77, "RPBE": -0.75}, {"member": "with its top layer of Ge, at the two atoms of one dimer (Ge–SiHCl₂ and Ge–H)", "note": "Its own record lists a doubt. In one of its states a bare dimer is flat, and the methods disagree on what that costs.", "r²SCAN+rVV10": -0.3, "HSE06-D3(BJ)": -0.24, "rev-vdW-DF2": -0.13, "RPBE": -0.15}], "agreement": {"margin": 0.03, "all methods but RPBE": {"on_each_member's_sign": {"agree": 2, "disagree": 0}, "on_each_pair's_order": {"agree": 1, "disagree": 0}}, "all methods": {"on_each_member's_sign": {"agree": 2, "disagree": 0}, "on_each_pair's_order": {"agree": 1, "disagree": 0}}, "HSE06-D3(BJ) against r²SCAN+rVV10": {"on_each_member's_sign": {"agree": 2, "disagree": 0}, "on_each_pair's_order": {"agree": 1, "disagree": 0}, "mean_difference": 0.065, "mean_absolute_difference_as_percent_of_the_mean_size": 10.9, "mean_absolute_difference_in_changes_between_members_as_percent_of_their_mean_size": 1.7}, "rev-vdW-DF2 against r²SCAN+rVV10": {"on_each_member's_sign": {"agree": 2, "disagree": 0}, "on_each_pair's_order": {"agree": 1, "disagree": 0}, "mean_difference": 0.145, "mean_absolute_difference_as_percent_of_the_mean_size": 24.4, "mean_absolute_difference_in_changes_between_members_as_percent_of_their_mean_size": 8.5}, "RPBE against r²SCAN+rVV10": {"on_each_member's_sign": {"agree": 2, "disagree": 0}, "on_each_pair's_order": {"agree": 1, "disagree": 0}, "mean_difference": 0.145, "mean_absolute_difference_as_percent_of_the_mean_size": 24.4, "mean_absolute_difference_in_changes_between_members_as_percent_of_their_mean_size": 1.7}}}]}